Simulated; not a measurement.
{"formula": "RbSr2Nb3O10", "space_group": "P4/mmm", "property": "dielectric response", "method": {"name": "r²SCAN perturbation theory, at 0 K", "program": "dft"}, "notes": ["The indices and the reflectance, at normal incidence, hold well below the gap and above the vibrations, and the polarisability is by Clausius and Mossotti's relation. A single permittivity is a mean over directions, and the single index and the reflectance follow from the mean electronic permittivity. The principal indices are listed lowest first, and the birefringence is their spread.", "Tensors have x along a and y in the plane of a and b, and a Born tensor is that of the atom at its site's listed position, with a row for each direction of the field. An element's sites are numbered in the structure's order.", "The listed frequencies are harmonic, at Γ and transverse, with each degenerate set given once, and a negative one is imaginary. Stability away from Γ wasn't calculated.", "The remaining notes are on the crystal's structure and ground state.", "The gap in r²SCAN is typically 20 to 30% too narrow, by our tests."], "caution": "Some of these results are doubtful; see the notes after them.", "values": {"static_permittivity": null, "electronic_permittivity": 4.19, "ionic_permittivity": null, "refractive_index": 2.05, "principal_refractive_indices": [1.933, 2.1, 2.1], "birefringence": 0.167, "reflectance_below_the_gap": 0.118, "electronic_polarisability_Å3_per_formula_unit": 29.0, "static_permittivity_tensor": null, "electronic_permittivity_tensor": [[4.41, 0, 0], [0, 4.41, 0], [0, 0, 3.74]], "born_charges_e": [{"site": "Rb", "mean": 1.45, "tensor": [[1.23, 0, 0], [0, 1.23, 0], [0, 0, 1.88]]}, {"site": "Sr", "mean": 2.38, "tensor": [[2.51, 0, 0], [0, 2.51, 0], [0, 0, 2.11]]}, {"site": "Nb1", "mean": 7.41, "tensor": [[8.37, 0, 0], [0, 8.37, 0], [0, 0, 5.49]]}, {"site": "Nb2", "mean": 6.52, "tensor": [[7.22, 0, 0], [0, 7.22, 0], [0, 0, 5.12]]}, {"site": "O1", "mean": -3.08, "tensor": [[-6.35, 0, 0], [0, -1.77, 0], [0, 0, -1.13]]}, {"site": "O2", "mean": -1.87, "tensor": [[-1.06, 0, 0], [0, -1.06, 0], [0, 0, -3.48]]}, {"site": "O3", "mean": -2.53, "tensor": [[-1.97, 0, 0], [0, -1.97, 0], [0, 0, -3.64]]}, {"site": "O4", "mean": -2.92, "tensor": [[-5.62, 0, 0], [0, -1.82, 0], [0, 0, -1.33]]}], "infrared_active_frequencies_cm-1": [-36, 38, 56, 87, 132, 150, 167, 180, 214, 232, 400, 434, 535, 611, 636, 899], "permittivity_that_each_adds": null, "other_optical_frequencies_cm-1": [54, 98, 119, 176, 198, 209, 236, 302, 302, 302, 464, 537, 724, 946], "highest_polar_longitudinal_frequency_cm-1": 939}, "structure": {"cell": {"a": 3.933, "c": 15.24}, "sites": [["Rb", "1a", 0, 0, 0], ["Sr", "2g", 0, 0, 0.3543], ["Nb", "1d", 0.5, 0.5, 0.5], ["Nb", "2h", 0.5, 0.5, 0.2135], ["O", "2e", 0, 0.5, 0.5], ["O", "2h", 0.5, 0.5, 0.098], ["O", "2h", 0.5, 0.5, 0.372], ["O", "4i", 0, 0.5, 0.2407]], "relaxed_in": "r²SCAN", "starting_structure": "a measured one from the Crystallography Open Database"}, "ground_state": {"method": "r²SCAN", "program": "dft", "energy_above_hull_meV_per_atom": 0, "magnetic_order": "none"}, "notes_on_the_results": {"notes": ["The static permittivity is too unsure to count as a result. A polar vibration, at 36i cm⁻¹, is too near zero to tell whether the crystal would distort, since for such a vibration a real frequency under 37 cm⁻¹ can't be told from an imaginary one. From the electrons and the real vibrations alone, the static permittivity would be 41.2 in the plane of a and b and 18.4 along c, with a mean of 33.6. That leaves out a polar vibration that came out imaginary or at zero, so a real crystal's value may be far higher for a field along that vibration's dipole.", "The lowest optical vibration's kinetic energy is 81% O and 12% Sr, and the highest one's 85% O and 15% Nb.", "By site, the lowest vibration's kinetic energy is 76% O1 and 12% Sr.", "The structure's symmetry forbids piezoelectricity."], "on_the_method": {"known_error": "In our tests against measurements, in r²SCAN, electronic permittivities under 5, in transition metals' compounds, were typically 10% off (4 crystals)."}}, "run_times": {"this_property": ["r²SCAN DFPT Γ-point phonons, permittivity and Born charges with their ground state (16 atoms, 64 k-points, further k-points of its own for the field's response): 49 s on 16 vCPUs (AMD EPYC)."]}}